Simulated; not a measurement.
{"material": "amorphous Si₄₇Zn₃₆Al₁₇ oxide", "family": "silicate glasses and oxynitrides", "design": {"base": "Si", "second": "Zn", "second_percent": 36, "third": "Al", "third_percent": 17, "fourth": null, "fourth_percent": 0, "nitrogen": 0}, "nominal_atomic_percent": {"Al": 6.65, "O": 60.86, "Si": 18.4, "Zn": 14.09}, "method": "One cell of this glass, which learned potentials quenched from the melt and DFT then relaxed. One cell's values scatter about the glass's. Springs kept the hot anions from pairing. So fast a quench leaves more disorder than a real glass has, and the composition may really crystallise or unmix. VASP then calculated the cells in r²SCAN+rVV10 at one k-point, without spin. A cell counts as relaxed if no force is over 0.15 eV/Å. A learned potential proposes how the ions follow a strain or a field, and directions in which it slides are pinned. That can leave one cell's modulus a fifth too high. The moduli are Voigt's averages, an upper bound. Neighbours are counted within 1.32 times the cation's usual distance to its three nearest anions, and their means are over the cations. The mean bond length averages each kind of bond's median. The formation energy is from the elements' crystals and molecules, whose runs had their own cutoff and k-meshes, with no correction. The electrons' responses are plain r²SCAN's. The spectrum is of independent electrons on a finer mesh, with the empty bands raised by HSE06's shift. Tauc's line is fitted where α is 30,000 to 200,000 per cm, and no gap is given where it ends well below the cells' lowest transitions. The index is at 633 nm, from ε∞ in a finite field, with that spectrum's dispersion.", "check_against_measurements": {"summary": "Against measurements on dense films and bulk glasses of oxides and oxynitrides, this method's mean error, and its root-mean-square error in a change, were: density 1% low and 5% (45 cases); Young's modulus 18% low and 21% (29 cases); index 1% high and 3% (34 cases); dielectric constant κ 3% low and 37% (76 cases); Tauc gap 13% low and 23% (31 cases, and 1 with no value). Over amorphous materials of all sorts, they were 1% high and 2% for 50 bond lengths, and 1% high and 13% for 53 coordination numbers. No formation energy or thermal conductivity was compared.", "properties": {"density": {"bar": "met", "least_change_taken_as_resolved": "12%"}, "Young's modulus": {"bar": "missed, with an error in a change of 21% (23% among films), against a bar of 11% and 64% for predicting no change", "least_change_taken_as_resolved": "26%"}, "refractive index": {"bar": "missed, with an error in a change of 4.1% among films, against a bar of 3.5% and 19% for predicting no change", "least_change_taken_as_resolved": "7%"}, "dielectric constant κ": {"bar": "missed, with an error in a change of 37% (45% among films), against a bar of 15% and 90% for predicting no change", "least_change_taken_as_resolved": "45%"}, "Tauc gap": {"bar": "missed, with an error in a change of 23%, against a bar of 9% and 39% for predicting no change", "least_change_taken_as_resolved": "26%"}, "mean bond length": {"bar": "missed, with an error in a change of 2.7% among films, against a bar of 2% and 22% for predicting no change", "least_change_taken_as_resolved": "4%"}, "mean coordination number": {"bar": "missed, with an error in a change of 13% (15% among films), against a bar of 10% and 69% for predicting no change", "least_change_taken_as_resolved": "17%"}}}, "atoms_in_the_cell": {"Al": 6, "O": 61, "Si": 19, "Zn": 14}, "density_g_per_cm3": 3.203, "youngs_modulus_gpa": 71.006, "mean_coordination": 4.051, "mean_bond_length_angstrom": 1.78, "formation_energy_ev_per_atom": -2.589, "static_dielectric_constant": 6.462, "refractive_index": 1.609, "tauc_gap_ev": 4.5, "bulk_modulus_gpa": 46.03, "shear_modulus_gpa": 28.565, "electronic_dielectric_constant": 2.546, "hse06_gap_between_levels_at_gamma_ev": 4.597, "failures": [], "structure_from_the_learned_potential": {"cubic_cell_side_angstrom": 11.054, "positions_angstrom": {"Al": [[4.449, 2.063, 10.806], [2.912, 10.738, 7.448], [5.144, 2.201, 7.87], [3.164, 8.821, 4.805], [9.83, 1.744, 4.964], [10.901, 7.708, 9.679]], "O": [[4.718, 2.986, 1.242], [2.911, 9.676, 1.368], [7.343, 3.951, 2.48], [1.676, 4.002, 2.506], [1.575, 1.326, 2.241], [3.972, 10.241, 4.069], [6.656, 2.446, 6.825], [9.472, 7.495, 10.711], [7.112, 5.044, 8.257], [9.602, 4.969, 6.424], [4.336, 0.549, 8.044], [3.885, 4.644, 4.481], [1.241, 7.266, 10.551], [8.971, 2.4, 8.987], [8.728, 5.846, 3.949], [8.719, 0.218, 7.434], [5.761, 7.381, 7.971], [7.345, 9.671, 8.919], [2.712, 2.352, 4.274], [5.886, 6.612, 10.469], [5.357, 5.477, 6.345], [2.052, 10.316, 9.026], [10.358, 7.778, 2.154], [1.775, 0.413, 6.337], [7.318, 3.519, 10.662], [10.031, 5.311, 0.997], [5.135, 8.474, 2.213], [2.853, 1.322, 10.961], [7.657, 6.719, 6.18], [0.407, 9.322, 6.697], [7.958, 0.994, 0.081], [8.981, 8.712, 7.223], [1.44, 9.647, 4.391], [6.004, 5.951, 3.713], [7.248, 4.132, 5.049], [11.022, 0.822, 8.625], [7.25, 9.57, 0.649], [7.921, 6.563, 1.495], [3.548, 6.631, 9.341], [11.006, 2.594, 3.978], [6.692, 9.877, 6.352], [4.331, 7.442, 5.084], [2.365, 4.919, 0.032], [4.66, 9.017, 9.767], [9.919, 2.339, 6.642], [10.243, 7.333, 5.443], [3.462, 7.06, 0.874], [3.383, 9.28, 6.556], [4.029, 2.85, 6.599], [0.666, 0.041, 0.057], [4.679, 3.151, 9.417], [10.545, 9.457, 9.57], [10.451, 0.115, 5.015], [6.543, 0.504, 2.302], [8.089, 1.73, 4.597], [0.428, 2.644, 0.209], [10.892, 7.144, 8.066], [6.511, 1.496, 9.059], [5.323, 0.422, 0.016], [5.418, 2.4, 4.413], [2.625, 7.865, 3.241]], "Si": [[7.355, 5.025, 3.69], [6.778, 0.059, 0.747], [0.7, 10.515, 5.633], [1.394, 2.65, 3.341], [4.954, 7.463, 9.436], [0.538, 10.68, 9.538], [3.957, 3.074, 5.046], [9.703, 1.38, 7.897], [4.849, 5.921, 4.876], [6.892, 2.562, 5.256], [2.601, 6.455, 10.666], [1.347, 1.43, 0.551], [9.088, 6.142, 5.521], [3.532, 8.269, 1.936], [9.502, 6.857, 1.192], [10.427, 8.108, 6.888], [7.677, 2.104, 9.954], [7.906, 9.879, 7.394], [6.562, 6.115, 7.199]], "Zn": [[8.585, 9.21, 10.295], [5.698, 10.656, 9.083], [3.324, 4.174, 1.564], [0.612, 8.181, 3.326], [8.251, 4.553, 0.894], [3.299, 10.249, 10.618], [2.55, 10.871, 2.967], [8.473, 3.833, 7.374], [5.561, 10.181, 3.141], [6.456, 7.679, 1.034], [5.91, 4.653, 9.801], [6.099, 2.444, 2.475], [5.222, 8.759, 6.538], [0.602, 4.402, 0.806]]}}, "structure_relaxed_by_dft": {"cubic_cell_side_angstrom": 11.028, "positions_angstrom": {"Al": [[4.428, 2.082, 10.791], [2.896, 10.715, 7.429], [5.125, 2.205, 7.855], [3.153, 8.812, 4.795], [9.796, 1.725, 4.938], [10.875, 7.668, 9.673]], "O": [[4.717, 2.999, 1.248], [2.903, 9.656, 1.375], [7.345, 3.924, 2.456], [1.666, 4.022, 2.516], [1.564, 1.338, 2.238], [3.968, 10.233, 4.069], [6.645, 2.476, 6.817], [9.432, 7.454, 10.687], [7.091, 5.043, 8.239], [9.571, 4.951, 6.417], [4.316, 0.557, 8.018], [3.886, 4.632, 4.436], [1.222, 7.205, 10.567], [8.945, 2.401, 8.955], [8.724, 5.821, 3.931], [8.71, 0.21, 7.422], [5.745, 7.372, 7.947], [7.317, 9.643, 8.889], [2.699, 2.347, 4.259], [5.873, 6.592, 10.446], [5.342, 5.474, 6.311], [2.053, 10.29, 9.011], [10.302, 7.79, 2.165], [1.763, 0.418, 6.314], [7.294, 3.509, 10.636], [10.022, 5.3, 1.013], [5.132, 8.46, 2.234], [2.836, 1.338, 10.941], [7.634, 6.709, 6.143], [0.405, 9.306, 6.689], [7.944, 0.979, 0.073], [8.962, 8.671, 7.22], [1.441, 9.62, 4.376], [5.994, 5.942, 3.667], [7.208, 4.125, 5.008], [11.0, 0.822, 8.623], [7.225, 9.534, 0.643], [7.891, 6.527, 1.51], [3.534, 6.626, 9.316], [10.956, 2.593, 3.956], [6.692, 9.85, 6.304], [4.34, 7.444, 5.044], [2.405, 4.881, 0.043], [4.655, 9.004, 9.761], [9.908, 2.32, 6.608], [10.226, 7.315, 5.431], [3.473, 7.044, 0.872], [3.369, 9.253, 6.544], [4.019, 2.857, 6.585], [0.659, 0.037, 0.073], [4.662, 3.153, 9.394], [10.524, 9.416, 9.557], [10.417, 0.098, 4.974], [6.542, 0.495, 2.312], [8.059, 1.721, 4.579], [0.388, 2.647, 0.224], [10.89, 7.114, 8.055], [6.485, 1.493, 9.03], [5.305, 0.438, 0.029], [5.395, 2.377, 4.4], [2.618, 7.831, 3.237]], "Si": [[7.346, 5.017, 3.65], [6.762, 0.052, 0.753], [0.692, 10.486, 5.609], [1.378, 2.659, 3.335], [4.943, 7.453, 9.414], [0.538, 10.647, 9.529], [3.944, 3.068, 5.03], [9.694, 1.379, 7.876], [4.844, 5.917, 4.839], [6.866, 2.557, 5.239], [2.606, 6.423, 10.648], [1.326, 1.441, 0.551], [9.071, 6.125, 5.503], [3.532, 8.25, 1.94], [9.468, 6.84, 1.206], [10.413, 8.079, 6.88], [7.656, 2.095, 9.926], [7.891, 9.849, 7.367], [6.545, 6.111, 7.175]], "Zn": [[8.558, 9.171, 10.264], [5.678, 10.636, 9.054], [3.342, 4.196, 1.633], [0.622, 8.16, 3.297], [8.266, 4.512, 0.875], [3.308, 10.242, 10.605], [2.542, 10.863, 2.96], [8.433, 3.812, 7.359], [5.581, 10.146, 3.178], [6.432, 7.652, 1.044], [5.884, 4.652, 9.784], [6.095, 2.426, 2.468], [5.214, 8.737, 6.503], [0.626, 4.416, 0.789]]}}, "run_times": ["melt and quench on the learned potential PET-MAD-S 1.6 (with VASP's single points, to correct its pressure), 6 runs (97 to 102 atoms): 5,418 to 8,929 s each on 4 vCPUs (AMD EPYC).", "r²SCAN+rVV10 relaxation in VASP, 6 runs (97 to 102 atoms): 544 to 1,379 s each on 16 vCPUs (AMD EPYC, Intel Xeon).", "r²SCAN response to a field in VASP, 4 runs (97 to 102 atoms): 633 to 2,014 s each on 16 vCPUs (AMD EPYC, Intel Xeon).", "r²SCAN response to a field in VASP (again, by damped steps, as the Born charges had missed their sum rule), 2 runs (97 to 100 atoms): 1,464 to 4,736 s each on 16 vCPUs (AMD EPYC, Intel Xeon).", "r²SCAN+rVV10 force constants in VASP, 4 runs (97 to 102 atoms): 878 to 1,691 s each on 16 vCPUs (AMD EPYC, Intel Xeon).", "r²SCAN+rVV10 elastic constants in VASP, 6 runs (97 to 102 atoms): 1,667 to 2,229 s each on 16 vCPUs (AMD EPYC, Intel Xeon).", "HSE06 levels in VASP, 4 runs (97 to 102 atoms): 166 to 199 s each on 16 vCPUs (AMD EPYC, Intel Xeon).", "r²SCAN optical spectrum in VASP, 4 runs (97 to 102 atoms): 591 to 768 s each on 16 vCPUs (AMD EPYC, Intel Xeon)."]}